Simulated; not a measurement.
{"formula": "Ag2SO3", "space_group": "P2_1/c", "property": "electric field gradients and quadrupole couplings", "method": {"name": "r²SCAN", "program": "dft", "known_error": "In our tests on 74 crystals, 83 quadrupole couplings of various elements lay typically 10% from the measured ones, and within 25% four times in five, though small ones can be far off."}, "notes": ["The gradients are for atoms at rest. Vzz is the tensor's principal value of largest size. A coupling is the size of eQVzz/h, for the isotope's tabulated quadrupole moment Q (Stone, IAEA, INDC(NDS)-0833, 2021). A site's number counts its element's sites in the structure's order.", "The remaining notes are on the crystal's structure and ground state.", "r²SCAN puts Cu's and Ag's filled d levels too high, so such a compound's gap is typically 0.8 to 1.5 eV too narrow, and can close."], "values": {"sites": {"Ag1": {"Vzz_1e21_V_per_m2": -8.16, "asymmetry": 0.59}, "Ag2": {"Vzz_1e21_V_per_m2": -8.24, "asymmetry": 0.76}, "S": {"Vzz_1e21_V_per_m2": -14.6, "asymmetry": 0.05, "isotope": "33S", "quadrupole_coupling_size_MHz": 24.5, "highest_NQR_line_MHz": 12.2}, "O1": {"Vzz_1e21_V_per_m2": 12.6, "asymmetry": 0.19, "Vzz_axis": "towards a neighbouring S", "isotope": "17O", "quadrupole_coupling_size_MHz": 7.78, "highest_NQR_line_MHz": 2.32}, "O2": {"Vzz_1e21_V_per_m2": 12.3, "asymmetry": 0.56, "Vzz_axis": "along c (towards a neighbouring S)", "isotope": "17O", "quadrupole_coupling_size_MHz": 7.61, "highest_NQR_line_MHz": 2.17}, "O3": {"Vzz_1e21_V_per_m2": 12.3, "asymmetry": 0.08, "Vzz_axis": "towards a neighbouring S", "isotope": "17O", "quadrupole_coupling_size_MHz": 7.59, "highest_NQR_line_MHz": 2.27}}}, "structure": {"cell": {"a": 4.603, "b": 8.01, "c": 10.276, "beta": 111.88}, "sites": [["Ag", "4e", 0.069, 0.0217, 0.2027], ["Ag", "4e", 0.3652, 0.1129, 0.5641], ["S", "4e", 0.313, 0.7076, 0.6201], ["O", "4e", 0.1644, 0.6238, 0.1281], ["O", "4e", 0.3086, 0.6944, 0.4721], ["O", "4e", 0.3462, 0.2196, 0.784]], "relaxed_in": "r²SCAN", "starting_structure": "a measured one from the Crystallography Open Database"}, "ground_state": {"method": "r²SCAN", "program": "dft", "energy_above_hull_meV_per_atom": 97, "magnetic_order": "none"}, "notes_on_the_results": {"notes": ["By Löwdin's projections, O1's p orbital along the axis of Vzz holds 1.44 electrons, and the two across it 1.79 each on average; O2's p orbital along the axis of Vzz holds 1.44 electrons, and the two across it 1.78 each on average; O3's p orbital along the axis of Vzz holds 1.44 electrons, and the two across it 1.79 each on average. These counts move charge from anions to cations, so they compare only between sites with like neighbours, and to about 0.03 electron. In our tests such counts followed large changes of a gradient, but not always those of about 10%."]}, "run_times": {"this_property": ["r²SCAN single point with electric field gradients (24 atoms, 108 k-points): 9 s on 16 vCPUs (AMD EPYC).", "r²SCAN single point (24 atoms, 108 k-points): 15 s on 16 vCPUs (AMD EPYC).", "Together these used 6.4 vCPU-minutes."]}}